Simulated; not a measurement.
{"formula": "In2O3", "space_group": "Pbcn", "property": "elastic stiffness", "method": {"name": "r²SCAN, from the stresses under strains of about 1% with the atoms relaxed, at 0 K", "program": "dft", "known_error": "In our tests of r²SCAN on semiconductors and insulators without moments, the bulk modulus was typically 6% from the measured one (167 crystals), and the shear modulus 4%, mostly too high (57)."}, "notes": ["The constants are the independent ones, in Voigt's notation, with x along a and y in the plane of a and b.", "The first three moduli are a polycrystal's, as Hill's means of Reuss's and Voigt's bounds, and they give the sound speeds and the Debye temperature. The hydrostatic bulk modulus is a single crystal's, in the limit of zero pressure. The minimum conductivity is Cahill's estimate of what vibrations alone would carry in the same solid fully disordered, at high temperature, and isn't the crystal's.", "An elastically stable crystal can still have unstable vibrations.", "The remaining notes are on the crystal's structure and ground state.", "The gap of an oxide of Zn, Cd, In or tetravalent Sn in r²SCAN is often half the real one."], "caution": "The crystal's structure or ground state is in some doubt; see the notes after the results.", "structure": {"cell": {"a": 7.974, "b": 5.516, "c": 5.611}, "sites": [["In", "8d", 0.1146, 0.2475, 0.0288], ["O", "4c", 0, 0.9573, 0.25], ["O", "8d", 0.1508, 0.3904, 0.3955]], "relaxed_in": "r²SCAN", "starting_structure": "a calculated one from the Materials Project"}, "values": {"bulk_modulus_GPa": 183, "shear_modulus_GPa": 75.0, "young_modulus_GPa": 198, "poisson_ratio": 0.32, "elastically_stable": true, "elastic_constants_GPa": {"C11": 263, "C12": 139, "C13": 136, "C22": 299, "C23": 123, "C33": 294, "C44": 64.0, "C55": 78.6, "C66": 82.8}, "density_g_per_cm3": 7.47, "hydrostatic_bulk_modulus_GPa": 183, "bulk_modulus_bounds_GPa": [183, 183], "shear_modulus_bounds_GPa": [74.4, 75.6], "universal_anisotropy_index": 0.08, "bulk_over_shear_modulus": 2.44, "young_moduli_along_x_y_z_GPa": [173, 214, 211], "linear_compressibilities_along_x_y_z_per_TPa": [2.0, 1.69, 1.77], "longitudinal_sound_speed_km_per_s": 6.16, "transverse_sound_speed_km_per_s": 3.17, "mean_sound_speed_km_per_s": 3.55, "debye_temperature_K": 457, "minimum_lattice_thermal_conductivity_W_per_m_K": 1.3}, "measured": ["Measured on In2O3 (phase not stated): Young's modulus 160.03 GPa (film, 298 K, crystallised by plasma bombardment at -800 V bias, on glass, 30 nm indentation depth, nanoindentation).", "Measured on In2O3 (cubic bixbyite, Ia-3): bulk modulus 192.7 GPa (single crystal).", "Measured on In2O3 (Ia-3): bulk modulus 194 GPa (powder, XRD equation of state).", "Measured on In2O3 (bcc, Ia-3): density 7.18 g/cm³.", "Measured on In2O3 (cubic, Ia-3): density 7.18 g/cm³ (298 K).", "Measured on In2O3 (D5_3, Ia-3): density 7.179 g/cm³."], "ground_state": {"method": "r²SCAN", "program": "dft", "energy_above_hull_meV_per_atom": 39, "magnetic_order": "none"}, "notes_on_the_results": {"notes": ["The remaining notes are on the crystal's structure and ground state.", "The crystal lies 39 meV per atom above another structure of this formula, a measured one (COD 2310009) in space group Ia-3."]}, "run_times": {"this_property": ["r²SCAN relaxation in a fixed cell for the elastic constants, 6 runs (20 atoms, 90 k-points): from 17 s (4 steps) to 21 s (5 steps) on 16 vCPUs (AMD EPYC), summing to 1.9 min."]}}